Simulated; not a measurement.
{"formula": "Y3Ru2Ga9", "space_group": "Immm", "property": "relaxed structure and formation energy", "method": {"name": "r²SCAN", "program": "dft", "known_error": "On alloys and other crystals with few anions or none in our tests, it missed measured formation enthalpies by 0.05 eV per atom and volumes by 1.5% on average. Its competing phases and elements may have used any of our builds. Put on one zero, their energies agreed within 0.13 meV per atom in nine of ten, but about one magnetic run in fifty ended in another state."}, "notes": ["A learned potential took the relaxation's first steps, and DFT finished it. No distortion of lower symmetry was looked for, except any that an order of spins or orbitals brings, so the crystal may be unstable against one.", "The hull is built from a list of measured and predicted phases of these elements, in the same method. Most of those were relaxed by a learned potential and then loosely by DFT, which in a few left the potential's cell as it was.", "In our tests the cohesive energies of 22 transition metals missed by 0.4 eV per atom on average, and a compound carries its elements' errors in proportion.", "The states at the Fermi level are averaged over about 0.1 eV.", "A label such as Y1 counts that element's sites, in the structure's order.", "The formation energy is relative to hcp Y (ferromagnetic in r²SCAN, unlike the real metal; the moments lower that metal by about 40 meV per Y atom), hcp Ru and α-Ga.", "Our list of phases has no other structure of this formula, so none was compared."], "structure": {"cell": {"a": 4.202, "b": 9.408, "c": 12.471}, "sites": [["Y", "2a", 0, 0, 0], ["Y", "4i", 0, 0, 0.3005], ["Ru", "4h", 0, 0.1746, 0.5], ["Ga", "2d", 0.5, 0, 0.5], ["Ga", "8l", 0, 0.2831, 0.1316], ["Ga", "8l", 0, 0.3638, 0.347]], "relaxed_in": "r²SCAN", "before_relaxation": {"source": "a calculated one from the Alexandria database", "space_group": "Immm", "cell": {"a": 4.254, "b": 9.471, "c": 12.529}, "sites": [["Y", "2a", 0, 0, 0], ["Y", "4i", 0, 0, 0.3004], ["Ru", "4h", 0, 0.1746, 0.5], ["Ga", "2d", 0.5, 0, 0.5], ["Ga", "8l", 0, 0.2836, 0.1317], ["Ga", "8l", 0, 0.3639, 0.3468]]}}, "values": {"formation_energy_eV_per_atom": -0.642, "energy_above_hull_meV_per_atom": 13, "cohesive_energy_eV_per_atom": 4.25, "band_gap_eV": 0.0, "states_at_fermi_level_per_eV_per_atom": 0.31, "unenhanced_sommerfeld_coefficient_mJ_per_K2_per_mol_of_atoms": 0.73, "density_g_per_cm3": 7.39, "volume_Å3_per_atom": 17.61, "magnetic_order": "none", "dimensions_of_bonding": 3, "is_polar": false, "nearest_neighbours_Å": {"Ga–Ga": 2.53, "Ru–Ga": 2.61, "Y–Ru": 2.98, "Y–Ga": 3.05}, "neighbours": {"Y1": "12 Ga (8 at 3.11 and 4 at 3.13 Å)", "Y2": "2 Ru at 2.98 Å and 14 Ga at 3.05 to 3.47 Å", "Ru": "8 Ga (2 at 2.61, 2 at 2.67 and 4 at 2.70 Å) and 2 Y at 2.98 Å", "Ga1": "4 Ga at 2.62 Å, 4 Ru at 2.67 Å and 4 Y at 3.26 Å", "Ga2": "4 Ga (2 at 2.53, 1 at 2.62 and 1 at 2.79 Å), 2 Ru at 2.70 Å and 4 Y (2 at 3.05, 1 at 3.13 and 1 at 3.40 Å) [1 more Ga at 3.28 Å]", "Ga3": "4 Ga (2 at 2.53, 1 at 2.56 and 1 at 2.79 Å), 1 Ru at 2.61 Å and 5 Y (2 at 3.07, 2 at 3.11 and 1 at 3.47 Å)"}, "shortest_distances_of_other_pairs_Å": {"Ru–Ru": 3.29, "Y–Y": 3.75}, "lowest_mixture_of_other_formulas": [{"formula": "YGa2", "space_group": "P6/mmm", "share_of_atoms": 0.557, "formation_energy_eV_per_atom": -0.773, "structure_is_from": "the Materials Project"}, {"formula": "Y2Ru5Ga9", "space_group": "I4/mmm", "share_of_atoms": 0.229, "formation_energy_eV_per_atom": -0.569, "structure_is_by_analogy": true}, {"formula": "RuGa2", "space_group": "Fddd", "share_of_atoms": 0.214, "formation_energy_eV_per_atom": -0.439, "structure_is_from": "the Materials Project"}], "energy_above_that_mixture_meV_per_atom": 13}, "notes_on_the_results": {"notes": ["The relaxed crystal is itself among the listed phases, one from Alexandria.", "No lower state came from starting with parallel or opposed spins."]}, "run_times": {"relaxation_and_ground_state": ["The learned potential PET-MAD, first guess at the structure, which DFT may not use (14 atoms): 14 s on 4 vCPUs (Intel Xeon).", "r²SCAN single point, 9 runs (14 atoms): from 12 s (135 k-points, light settings) to 42 s (135 k-points, spin-polarised, light settings) on 4 vCPUs (AMD EPYC), summing to 3.1 min.", "r²SCAN single point, 5 runs: from 11 s (14 atoms, 400 k-points) to 37 s (28 atoms, 72 k-points, spin-polarised, light settings) on 16 vCPUs (AMD EPYC), summing to 2.4 min.", "r²SCAN relaxation, 2 runs (14 atoms): 12 s (160 k-points, 5 steps) and 17 s (400 k-points, 4 steps) on 16 vCPUs (AMD EPYC).", "r²SCAN single point with band energies (14 atoms, 288 k-points, bands at 166 k-points): 17 s on 16 vCPUs (AMD EPYC).", "Together these used 64 vCPU-minutes."]}}